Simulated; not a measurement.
{"formula": "TiPdCuGa", "space_group": "F-43m", "property": "Bader charges", "method": {"name": "r²SCAN, with Bader's analysis of the density", "program": "our DFT code", "known_error": "In our tests on over 100 crystals, our DFT code's and VASP's mean charges of an element differed by 0.01 e in the median, and by about 0.3 e at most, in perchlorates, where our DFT code's match a calculation with all the electrons."}, "notes": ["A Bader charge is not an oxidation state: in a salt it's usually smaller, and in an alloy it also counts how the atoms share the space.", "Our own script averages the atoms' charges, and gives any maximum of the density on a bond between two like atoms of a non-metal or metalloid to those atoms.", "Electrons between the atoms, as in an electride, count as an atom's unless the density has a maximum there."], "structure": {"cell": {"a": 6.096}, "sites": [["Ti", "4a", 0, 0, 0], ["Pd", "4c", 0.25, 0.25, 0.25], ["Cu", "4d", 0.75, 0.75, 0.75], ["Ga", "4b", 0.5, 0.5, 0.5]], "relaxed_in": "r²SCAN", "starting_structure": "a calculated one from the Alexandria database"}, "values": {"mean_charges_e": {"Ti": 1.44, "Pd": -1.13, "Cu": -0.39, "Ga": 0.08}, "mean_basin_volumes_Å3": {"Ti": 9.9, "Pd": 18.8, "Cu": 13.8, "Ga": 14.0}}, "ground_state": {"method": "r²SCAN", "program": "our DFT code", "energy_above_hull_meV_per_atom": 24, "magnetic_order": "none"}, "run_times": {"this_property": ["Our DFT code, r²SCAN single point with Bader charges (4 atoms, 16×16×16 k-mesh): 13 s on 4 vCPUs (AMD EPYC)."]}}